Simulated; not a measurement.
{"formula": "SrWO4", "space_group": "Cmc2_1", "property": "Pockels effect", "method": {"name": "r²SCAN perturbation theory for χ⁽²⁾, the Raman tensors, the Born charges and the vibrations at Γ, in a clamped cell at 0 K and at low optical frequency", "program": "The DFT code, with our own scripts for combining those by Veithen, Gonze and Ghosez's formula", "known_error": "In our tests of χ⁽²⁾, from which the electrons' part follows, on 17 crystals with gaps over 1.5 eV in r²SCAN, a main entry was typically 15% from the one measured with infrared light and at worst 3 times it, in NaNO₂, and small entries were far rougher."}, "notes": ["The electrons' response keeps r²SCAN's own gap, which is about 2.8 eV on its k-mesh, though a mesh can miss the band edges. The electrons' part of r doesn't rest on the vibrations, and is given for its own best directions.", "The values leave out spin–orbit coupling.", "The remaining notes are on the crystal's structure and ground state.", "The gap in r²SCAN is typically 20 to 30% too narrow, by our tests."], "caution": "Some of these results are doubtful; see the notes after them.", "values": {"largest_r_pm_per_V": null, "largest_n3r_pm_per_V": null, "largest_n3r_over_the_permittivity_along_the_field_pm_per_V": null, "largest_electrons_part_pm_per_V": 1.92, "refractive_indices_for_light_polarised": {"along a": 2.238, "along b": 2.056, "along c": 2.111}}, "measured": ["Measured on SrWO4 (I41/a): refractive index 1.8618 (at 589 nm, in the basal plane).", "Measured on SrWO4 (I41/a): refractive index 1.8719 (at 589 nm, along c).", "Measured on SrWO4 (scheelite, I41/a): refractive index 1.8897 (single crystal, at 632.8 nm, in the basal plane, minimum deviation prism).", "Measured on SrWO4 (scheelite, I41/a): refractive index 1.9157 (single crystal, at 435.8 nm, along c, minimum deviation prism).", "Measured on SrWO4 (scheelite, I41/a): refractive index 1.8696 (at 546.1 nm, in the basal plane)."], "structure": {"cell": {"a": 3.872, "b": 14.519, "c": 5.753}, "sites": [["Sr", "4a", 0, 0.1593, 0], ["W", "4a", 0, 0.4103, 0.0429], ["O", "4a", 0, 0.0807, 0.5721], ["O", "4a", 0, 0.3069, 0.2346], ["O", "4a", 0, 0.343, 0.7848], ["O", "4a", 0, 0.4747, 0.3837]], "relaxed_in": "r²SCAN", "starting_structure": "a calculated one from the Alexandria database"}, "ground_state": {"method": "r²SCAN", "program": "dft", "energy_above_hull_meV_per_atom": 99, "magnetic_order": "none"}, "notes_on_the_results": {"notes": ["No r is given. A vibration at Γ is imaginary, at 169i cm⁻¹, so in r²SCAN the crystal would distort, unless zero-point motion or heat holds it. The ions' response is given only at a minimum. That vibration's kinetic energy is 61% O and 34% W. Moving the atoms along the vibration at 169i cm⁻¹ would lower the space group to Cc.", "The remaining notes are on the crystal's structure and ground state.", "The crystal lies 99 meV per atom above another structure of this formula, one from the Materials Project in space group I4_1/a."]}, "run_times": {"this_property": ["r²SCAN DFPT Raman tensors and χ⁽²⁾ with their ground state (12 atoms, 48 k-points, 486-point k-mesh for the density and further k-points of its own for the field's response): 85 s on 16 vCPUs (AMD EPYC).", "r²SCAN DFPT Γ-point phonons, permittivity and Born charges with their ground state (12 atoms, 60 k-points, further k-points of its own for the field's response): 36 s on 16 vCPUs (Intel Xeon).", "Together these used 32 vCPU-minutes."]}}